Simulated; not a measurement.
{"formula": "Pd2CuAg5", "space_group": "Pbam", "property": "optical response and colour of a metal", "method": {"name": "r²SCAN", "program": "dft", "known_error": "In our tests on 21 metals, its reflectance near 633 nm missed the measured one by 4 percentage points in the median, but by 19 to 28 in copper, TiN and AuAl₂, and in an earlier test by 38 in VN."}, "notes": ["The spectrum is that of independent particles, without local fields or spin–orbit coupling. The free electrons' damping isn't calculated, but taken as 0.1 eV. The transitions between bands are smeared by 0.1 eV, and their lifetimes, which would smooth peaks and dips, are left out.", "A reflectance is a flat surface's at normal incidence, and the colour is that of its mirror reflection in daylight. They and ε are means over polarisations. The film is free-standing and has that mean ε, and the sunlight is AM1.5G. The sphere is far smaller than the wavelength, and a value for a range is a mean over photon energy.", "r²SCAN puts the filled d bands of Ag too high, so any transitions from them begin too low, in a true metal by some tenths of an eV.", "The lowest plasmon is taken as the first energy at which ε₁ rises through zero with an ε₂ under 2, or under 5 if that zero is sharp."], "structure": {"cell": {"a": 5.684, "b": 11.34, "c": 3.955}, "sites": [["Pd", "4g", 0.2362, 0.1198, 0], ["Cu", "2b", 0, 0, 0.5], ["Ag", "2d", 0, 0.5, 0.5], ["Ag", "4g", 0.2468, 0.3761, 0], ["Ag", "4h", 0.008, 0.7529, 0.5]], "relaxed_in": "r²SCAN", "starting_structure": "a calculated one from the Alexandria database"}, "values": {"unscreened_plasma_energy_of_free_electrons_eV": 7.01, "least_unscreened_plasma_energy_over_polarisations_eV": 6.87, "polarisation_of_plasmon_and_onset": "none, as they are those of the mean ε", "lowest_plasmon_eV": null, "interband_onset_eV": null, "reflectance_percent": {"450 nm": 49, "550 nm": 58, "633 nm": 66, "650 nm": 66}, "permittivity_at_633_nm": {"ε1": -9.4, "ε2": 12}, "interband_ε2": {"0.5 eV": 5.1, "0.75 eV": 3.0, "1 eV": 14, "1.25 eV": 13, "1.5 eV": 15, "2 eV": 11, "3 eV": 9.2, "5 eV": 3.9}, "plasmonic_quality_−ε1/ε2_at_633_nm": 0.82, "colour_CIELAB": {"L*": 81, "a*": 3, "b*": 9, "C*": 9}, "sunlight_absorbed_by_an_opaque_piece_percent": 31, "daylight_through_a_10_nm_film_percent": 38, "width_of_hyperbolic_range_eV": 0.0, "absorption_of_a_small_sphere_in_water_um2_per_um3": {"400 to 700 nm": 25, "700 to 1350 nm": 5.3}, "mean_interband_ε2_from_800_to_2500_nm": 9.7}, "ground_state": {"method": "r²SCAN", "program": "dft", "energy_above_hull_meV_per_atom": 40, "magnetic_order": "none"}, "notes_on_the_results": {"notes": ["The free electrons' plasma energy is 7.01 eV (6.9 along a, 7.0 along b and 7.2 along c). The mean ε₁ first rises through zero at 6.62 eV, but with an ε₂ of 2.8 that is too damped to count as a plasmon. With such a loss a zero counts only if its width is under a fifth of its energy, and this one's width is more than that energy. The mean ε has no plasmon up to 24 eV.", "Up to 8 eV, the mean ε₂ of the transitions between bands has a local peak of 15 at 1.5 eV. It is already over 1 at 0.3 eV, the lowest energy that is looked at, so no onset is given.", "The absorption of a small sphere of it in water has no strong, clear peak between 0.5 and 5 eV, but rises to 101 μm² per μm³ by 5 eV. The sphere's plasmon needs ε₁ near −3.5 and a small ε₂.", "From 6.60 eV to 6.66 eV, ε₁ is negative for one polarisation and positive for another. But to count as hyperbolic it has to be larger in size than ε₂ in both, and no such range is 0.05 eV wide. Within that stretch it comes nearest at 6.62 eV, where ε is −0.02 + 2.7i along a, 0.02 + 2.7i along b and 0.00 + 2.8i along c."]}, "run_times": {"this_property": ["r²SCAN single point with independent-particle optics (16 atoms, 240 k-points, 120-point k-mesh for the optics, 249 bands, k·p interpolation between the k-points): 6.5 min on 4 vCPUs (Intel Xeon)."]}}